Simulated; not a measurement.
{"formula": "Zr2FeSi2", "space_group": "Immm", "property": "electric field gradients and quadrupole couplings", "method": {"name": "r²SCAN", "program": "dft", "known_error": "In our tests on 74 crystals, none a known magnet or with a U, 83 quadrupole couplings lay typically 10% from the measured ones, but small ones can be far off, and in four salts with nearly degenerate d orbitals Fe's Mössbauer splittings were mostly 1.6 to 3 times too large."}, "notes": ["The gradients are for atoms at rest. Vzz is the tensor's principal value of largest size. A coupling is the size of eQVzz/h, for the isotope's tabulated quadrupole moment Q (Stone, IAEA, INDC(NDS)-0833, 2021).", "The gradients are those of the magnetic state, whose order, uneven filling of the orbitals or slight distortion can give a site a gradient or an asymmetry that the structure's symmetry forbids. Where it makes a site's atoms differ, the largest is given. An NQR line leaves out the hyperfine field of that order, which would split it.", "The remaining notes are on the crystal's structure and ground state.", "r²SCAN puts the magnetic metals Cr, Fe and Co too low in energy beside many of their compounds, so one that has been made can seem unstable, most of all where that element is among its competing phases.", "r²SCAN can give a metal moments that are too large, or that the real one lacks, and can choose the wrong order."], "caution": "Some of these results are doubtful; see the notes after them.", "structure": {"cell": {"a": 3.787, "b": 5.274, "c": 8.156}, "sites": [["Zr", "4i", 0, 0, 0.294], ["Fe", "2b", 0, 0.5, 0.5], ["Si", "4g", 0, 0.2676, 0]], "relaxed_in": "r²SCAN", "starting_structure": "a calculated one from the Alexandria database"}, "values": {"sites": {"Zr": {"Vzz_1e21_V_per_m2": 2.06, "asymmetry": 0.72, "Vzz_axis": "along a", "isotope": "91Zr", "quadrupole_coupling_size_MHz": 8.75, "highest_NQR_line_MHz": 2.43}, "Fe": {"Vzz_1e21_V_per_m2": -2.38, "asymmetry": 0.57}, "Si": {"Vzz_1e21_V_per_m2": 3.51, "asymmetry": 0.26}}}, "ground_state": {"method": "r²SCAN", "program": "dft", "energy_above_hull_meV_per_atom": 29, "magnetic_order": "antiferromagnetic"}, "notes_on_the_results": {"notes": ["At Fe and Si, a coarser mesh of k-points may change the gradient by up to a quarter, or by 0.04 × 10²¹ V/m² where it is small.", "The remaining notes are on the crystal's structure and ground state.", "Another structure of this formula, one built by analogy with a form of Zr₂CoSi₂, in space group C2/m, lies 16 meV per atom below the crystal."]}, "run_times": {"this_property": ["r²SCAN single point with electric field gradients, 2 runs (10 atoms, spin-polarised): 25 s (1,152 k-points) and 1.8 min (2,816 k-points) on 16 vCPUs."]}}